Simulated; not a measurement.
{"formula": "CoSn2V3(PO4)6", "space_group": "P1", "property": "electric field gradients and quadrupole couplings", "method": {"name": "r²SCAN+U (U = 2.3 eV on Co and 1 eV on V)", "program": "dft", "known_error": "In our tests on 74 crystals, none a known magnet or with a U, 83 quadrupole couplings lay typically 10% from the measured ones, but small ones can be far off, and in four salts with nearly degenerate d orbitals Fe's Mössbauer splittings were mostly 1.6 to 3 times too large."}, "notes": ["The gradients are for atoms at rest. Vzz is the tensor's principal value of largest size. A coupling is the size of eQVzz/h, for the isotope's tabulated quadrupole moment Q (Stone, IAEA, INDC(NDS)-0833, 2021). A site's number counts its element's sites in the structure's order.", "Spin–orbit coupling is left out, which can move the gradients at and beside Sn. In our tests it moved some heavy elements' by next to nothing, and Bi's in Bi₂Se₃ by over half.", "The gradients are those of the magnetic state, whose order, uneven filling of the orbitals or slight distortion can give a site a gradient or an asymmetry that the structure's symmetry forbids. Where it makes a site's atoms differ, the largest is given. An NQR line leaves out the hyperfine field of that order, which would split it.", "The remaining notes are on the crystal's structure and ground state.", "In our tests on oxides, the gap in r²SCAN with a U missed measured ones by 0.5 eV on average, and was about as often too wide as too narrow.", "r²SCAN+U can choose the wrong magnetic order, or give one to a crystal that really has none.", "With a U, an order of the d orbitals can distort a crystal far more than it really does."], "caution": "Some of these results are doubtful; see the notes after them.", "values": {"sites": {"Co": {"Vzz_1e21_V_per_m2": 9.44, "asymmetry": 0.18, "isotope": "59Co", "quadrupole_coupling_size_MHz": 95.8, "highest_NQR_line_MHz": 20.5}, "Sn1": {"Vzz_1e21_V_per_m2": -22.8, "asymmetry": 0.06}, "Sn2": {"Vzz_1e21_V_per_m2": -21.4, "asymmetry": 0.11}, "V1": {"Vzz_1e21_V_per_m2": 6.9, "asymmetry": 0.19, "Vzz_axis": "towards a neighbouring O", "isotope": "51V", "quadrupole_coupling_size_MHz": 8.67, "highest_NQR_line_MHz": 1.85}, "V2": {"Vzz_1e21_V_per_m2": 7.52, "asymmetry": 0.04, "Vzz_axis": "towards a neighbouring O", "isotope": "51V", "quadrupole_coupling_size_MHz": 9.45, "highest_NQR_line_MHz": 2.03}, "V3": {"Vzz_1e21_V_per_m2": 8.95, "asymmetry": 0.53, "Vzz_axis": "at 20° to its shortest bond (to O)", "isotope": "51V", "quadrupole_coupling_size_MHz": 11.3, "highest_NQR_line_MHz": 2.34}, "P1": {"Vzz_1e21_V_per_m2": 1.39, "asymmetry": 0.9}, "P2": {"Vzz_1e21_V_per_m2": -3.72, "asymmetry": 0.39}, "P3": {"Vzz_1e21_V_per_m2": 1.1, "asymmetry": 0.83}, "P4": {"Vzz_1e21_V_per_m2": 4.73, "asymmetry": 0.5}, "P5": {"Vzz_1e21_V_per_m2": 1.89, "asymmetry": 0.47}, "P6": {"Vzz_1e21_V_per_m2": -2.91, "asymmetry": 0.89}, "O1": {"Vzz_1e21_V_per_m2": 9.53, "asymmetry": 0.3, "isotope": "17O", "quadrupole_coupling_size_MHz": 5.9, "highest_NQR_line_MHz": 1.74}, "O2": {"Vzz_1e21_V_per_m2": 9.89, "asymmetry": 0.12, "isotope": "17O", "quadrupole_coupling_size_MHz": 6.12, "highest_NQR_line_MHz": 1.83}, "O3": {"Vzz_1e21_V_per_m2": 9.78, "asymmetry": 0.24, "isotope": "17O", "quadrupole_coupling_size_MHz": 6.05, "highest_NQR_line_MHz": 1.8}, "O4": {"Vzz_1e21_V_per_m2": 9.28, "asymmetry": 0.59, "isotope": "17O", "quadrupole_coupling_size_MHz": 5.74, "highest_NQR_line_MHz": 1.63}, "O5": {"Vzz_1e21_V_per_m2": 8.34, "asymmetry": 0.23, "isotope": "17O", "quadrupole_coupling_size_MHz": 5.16, "highest_NQR_line_MHz": 1.53}, "O6": {"Vzz_1e21_V_per_m2": 9.28, "asymmetry": 0.11, "isotope": "17O", "quadrupole_coupling_size_MHz": 5.74, "highest_NQR_line_MHz": 1.72}, "O7": {"Vzz_1e21_V_per_m2": 9.35, "asymmetry": 0.56, "isotope": "17O", "quadrupole_coupling_size_MHz": 5.79, "highest_NQR_line_MHz": 1.65}, "O8": {"Vzz_1e21_V_per_m2": 9.83, "asymmetry": 0.16, "isotope": "17O", "quadrupole_coupling_size_MHz": 6.08, "highest_NQR_line_MHz": 1.82}, "O9": {"Vzz_1e21_V_per_m2": 9.72, "asymmetry": 0.45, "isotope": "17O", "quadrupole_coupling_size_MHz": 6.02, "highest_NQR_line_MHz": 1.74}, "O10": {"Vzz_1e21_V_per_m2": 9.88, "asymmetry": 0.19, "isotope": "17O", "quadrupole_coupling_size_MHz": 6.11, "highest_NQR_line_MHz": 1.82}, "O11": {"Vzz_1e21_V_per_m2": 10.2, "asymmetry": 0.45, "isotope": "17O", "quadrupole_coupling_size_MHz": 6.34, "highest_NQR_line_MHz": 1.83}, "O12": {"Vzz_1e21_V_per_m2": 10.0, "asymmetry": 0.22, "isotope": "17O", "quadrupole_coupling_size_MHz": 6.22, "highest_NQR_line_MHz": 1.85}, "O13": {"Vzz_1e21_V_per_m2": 9.94, "asymmetry": 0.36, "isotope": "17O", "quadrupole_coupling_size_MHz": 6.16, "highest_NQR_line_MHz": 1.8}, "O14": {"Vzz_1e21_V_per_m2": 9.52, "asymmetry": 0.14, "isotope": "17O", "quadrupole_coupling_size_MHz": 5.89, "highest_NQR_line_MHz": 1.76}, "O15": {"Vzz_1e21_V_per_m2": 8.74, "asymmetry": 0.82, "isotope": "17O", "quadrupole_coupling_size_MHz": 5.41, "highest_NQR_line_MHz": 1.47}, "O16": {"Vzz_1e21_V_per_m2": 9.02, "asymmetry": 0.13, "isotope": "17O", "quadrupole_coupling_size_MHz": 5.58, "highest_NQR_line_MHz": 1.67}, "O17": {"Vzz_1e21_V_per_m2": 10.1, "asymmetry": 0.2, "isotope": "17O", "quadrupole_coupling_size_MHz": 6.23, "highest_NQR_line_MHz": 1.85}, "O18": {"Vzz_1e21_V_per_m2": 9.12, "asymmetry": 0.2, "isotope": "17O", "quadrupole_coupling_size_MHz": 5.65, "highest_NQR_line_MHz": 1.68}, "O19": {"Vzz_1e21_V_per_m2": 8.76, "asymmetry": 0.84, "isotope": "17O", "quadrupole_coupling_size_MHz": 5.42, "highest_NQR_line_MHz": 1.47}, "O20": {"Vzz_1e21_V_per_m2": 8.52, "asymmetry": 0.25, "isotope": "17O", "quadrupole_coupling_size_MHz": 5.27, "highest_NQR_line_MHz": 1.56}, "O21": {"Vzz_1e21_V_per_m2": 9.18, "asymmetry": 0.63, "isotope": "17O", "quadrupole_coupling_size_MHz": 5.68, "highest_NQR_line_MHz": 1.6}, "O22": {"Vzz_1e21_V_per_m2": 8.36, "asymmetry": 0.37, "isotope": "17O", "quadrupole_coupling_size_MHz": 5.17, "highest_NQR_line_MHz": 1.51}, "O23": {"Vzz_1e21_V_per_m2": 10.4, "asymmetry": 0.26, "isotope": "17O", "quadrupole_coupling_size_MHz": 6.44, "highest_NQR_line_MHz": 1.9}, "O24": {"Vzz_1e21_V_per_m2": 8.99, "asymmetry": 0.77, "isotope": "17O", "quadrupole_coupling_size_MHz": 5.57, "highest_NQR_line_MHz": 1.53}}}, "structure": {"cell": {"a": 8.246, "b": 8.283, "c": 9.04, "alpha": 117, "beta": 90.33, "gamma": 119.73}, "sites": [["Co", "1a", 0, 0, 0], ["Sn", "1a", 0.1412, 0.2705, 0.3983], ["Sn", "1a", 0.6866, 0.3466, 0.017], ["V", "1a", 0.3063, 0.6125, 0.9123], ["V", "1a", 0.5209, 0.0242, 0.5324], ["V", "1a", 0.8117, 0.6165, 0.4338], ["P", "1a", 0.1277, 0.8078, 0.2226], ["P", "1a", 0.2069, 0.8262, 0.726], ["P", "1a", 0.4183, 0.5381, 0.2197], ["P", "1a", 0.6219, 0.5221, 0.7227], ["P", "1a", 0.6921, 0.1009, 0.2219], ["P", "1a", 0.9153, 0.1065, 0.7224], ["O", "1a", 0.0308, 0.6697, 0.5561], ["O", "1a", 0.1178, 0.3034, 0.7623], ["O", "1a", 0.1355, 0.6399, 0.0611], ["O", "1a", 0.143, 0.99, 0.2029], ["O", "1a", 0.1982, 0.0056, 0.8692], ["O", "1a", 0.201, 0.6701, 0.7813], ["O", "1a", 0.2162, 0.3502, 0.1983], ["O", "1a", 0.2809, 0.9123, 0.3889], ["O", "1a", 0.3944, 0.9156, 0.6771], ["O", "1a", 0.4154, 0.5597, 0.0601], ["O", "1a", 0.4784, 0.5875, 0.7698], ["O", "1a", 0.484, 0.7452, 0.3899], ["O", "1a", 0.5125, 0.9284, 0.0641], ["O", "1a", 0.5303, 0.287, 0.6761], ["O", "1a", 0.5704, 0.4825, 0.2332], ["O", "1a", 0.6482, 0.5219, 0.5463], ["O", "1a", 0.6549, 0.1302, 0.3926], ["O", "1a", 0.7606, 0.141, 0.6686], ["O", "1a", 0.7671, 0.3252, 0.2395], ["O", "1a", 0.8167, 0.6718, 0.8597], ["O", "1a", 0.8586, 0.0628, 0.2005], ["O", "1a", 0.8773, 0.0756, 0.8732], ["O", "1a", 0.8893, 0.9073, 0.5578], ["O", "1a", 0.9253, 0.6794, 0.2472]], "relaxed_in": "r²SCAN+U (U = 2.3 eV on Co and 1 eV on V)", "starting_structure": "a calculated one from the Alexandria database"}, "ground_state": {"method": "r²SCAN+U", "program": "dft", "energy_above_hull_meV_per_atom": 76, "magnetic_order": "ferromagnetic", "kind_of_order_is_decided_in_this_method": false}, "notes_on_the_results": {"notes": ["By Löwdin's projections, V1's d orbitals hold 3.02 electrons, and dxy + dx²−y² − (dxz + dyz)/2 − dz² is +0.60, with z along the axis of Vzz; V2's d orbitals hold 3.04 electrons, and dxy + dx²−y² − (dxz + dyz)/2 − dz² is +0.60, with z along the axis of Vzz; V3's d orbitals hold 3.06 electrons, and dxy + dx²−y² − (dxz + dyz)/2 − dz² is +0.59, with z along the axis of Vzz. These counts move charge from anions to cations, so they compare only between sites with like neighbours, and to about 0.03 electron. A positive imbalance makes Vzz more positive, but uneven p orbitals, which aren't counted, often outweigh it.", "Where the asymmetry is near 1, Vzz's sign and axis say little.", "The remaining notes are on the crystal's structure and ground state.", "The crystal's relaxation began in space group R3 with 36 atoms in the primitive cell, and didn't keep that symmetry.", "The magnetic order is undecided, since the lowest states are too close to rank with confidence.", "The electrons with a U may settle in several states, and this is the lowest that a search found in this cell."]}, "run_times": {"this_property": ["r²SCAN+U single point with electric field gradients (36 atoms, 80 k-points, spin-polarised): 2.9 min on 16 vCPUs (AMD EPYC).", "r²SCAN+U single point (36 atoms, 80 k-points, spin-polarised): 2.8 min on 16 vCPUs (AMD EPYC).", "Together these used 90 vCPU-minutes."]}}